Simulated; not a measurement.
{"formula": "Zr3AlC2", "space_group": "P6_3/mmc", "property": "electric field gradients and quadrupole couplings", "method": {"name": "r²SCAN", "program": "dft", "known_error": "In our tests on 74 crystals, 83 quadrupole couplings of various elements lay typically 10% from the measured ones, and within 25% four times in five, though small ones can be far off."}, "notes": ["The gradients are for atoms at rest. Vzz is the tensor's principal value of largest size. A coupling is the size of eQVzz/h, for the isotope's tabulated quadrupole moment Q (Stone, IAEA, INDC(NDS)-0833, 2021). A site's number counts its element's sites in the structure's order."], "caution": "Some of these results are doubtful; see the notes after them.", "values": {"sites": {"Zr1": {"Vzz_1e21_V_per_m2": -0.7, "asymmetry": 0.0, "isotope": "91Zr", "quadrupole_coupling_size_MHz": 2.98, "highest_NQR_line_MHz": 0.895}, "Zr2": {"Vzz_1e21_V_per_m2": 4.71, "asymmetry": 0.0, "isotope": "91Zr", "quadrupole_coupling_size_MHz": 20.0, "highest_NQR_line_MHz": 6.01}, "Al": {"Vzz_1e21_V_per_m2": -5.22, "asymmetry": 0.0, "Vzz_axis": "along c", "isotope": "27Al", "quadrupole_coupling_size_MHz": 18.5, "highest_NQR_line_MHz": 5.55}, "C": {"Vzz_1e21_V_per_m2": 0.48, "asymmetry": 0.0}}}, "structure": {"cell": {"a": 3.335, "c": 19.937}, "sites": [["Zr", "2a", 0, 0, 0], ["Zr", "4f", "1/3", "2/3", 0.1304], ["Al", "2b", 0, 0, 0.25], ["C", "4f", "1/3", "2/3", 0.5709]], "relaxed_in": "r²SCAN", "starting_structure": "a calculated one from the Open Quantum Materials Database"}, "ground_state": {"method": "r²SCAN", "program": "dft", "energy_above_hull_meV_per_atom": 18, "magnetic_order": "none"}, "notes_on_the_results": {"notes": ["By Löwdin's projections, Al's p orbital along the axis of Vzz holds 1.05 electrons, and the two across it 0.65 each on average. These counts move charge from anions to cations, so they compare only between sites with like neighbours, and to about 0.03 electron. They can explain a change of tens of percent in a gradient, but no smaller one.", "At Zr1, Zr2 and C, a coarser mesh of k-points may change the gradient by up to a quarter, or by 0.04 × 10²¹ V/m² where it is small."]}, "run_times": {"this_property": ["r²SCAN single point with electric field gradients (12 atoms, 1,444 k-points): 5 s on 16 vCPUs (AMD EPYC).", "r²SCAN single point with electric field gradients (12 atoms, 675 k-points): 8 s on 4 vCPUs (AMD EPYC).", "r²SCAN single point (12 atoms, 675 k-points): 10 s on 4 vCPUs (AMD EPYC).", "Together these used 2.5 vCPU-minutes."]}}